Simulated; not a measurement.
{"formula": "Ni3Sn4", "space_group": "C2/m", "property": "dilute substitutional solute", "of": {"solute": "Mn"}, "method": {"name": "r²SCAN supercell, relaxed in a fixed cell and corrected for its strain", "program": "dft", "known_error": "In pure non-magnetic metals, plain r²SCAN missed 22 measured heats of solution by 0.13 eV on average and up to 0.5, 32 changes of volume by 0.6 Å³ and up to 3.8, with transition metals' the worst, and 18 bindings with a vacancy by 0.07 eV and up to 0.2, and all three heats at saturation were 0.3 to 0.7 eV too high; no compound was checked."}, "notes": ["One atom of Mn took the place of one of Ni or Sn in a supercell of 56 atoms that repeats every 9.6 Å, and the atoms were relaxed in the fixed cell. Each of four unlike sites was calculated.", "No site between the atoms was calculated. Each relaxation kept its starting symmetry, so a lower form with less would have been missed. Zero-point motion and the entropy of vibrations are left out.", "An element's sites are numbered in the order in which the structure lists them.", "The values leave out spin–orbit coupling.", "The remaining notes are on the crystal's structure and ground state.", "r²SCAN puts grey tin, the reference for Sn, about 0.1 eV per atom too far below white tin, the metal (against the real difference in Mehl et al., arXiv:2010.07168). So a metal's formation energy can be about 0.1 eV too high for each Sn atom, as our fit to measured intermetallics also finds, with a wide scatter. That changes its energy above the hull only where elemental Sn is a competing phase."], "values": {"replaces": "Ni", "site": ["Ni", "4i", 0.2154, 0, 0.3362], "heat_of_solution_from_its_element_eV": 0.07, "chemical_potential_of_the_replaced_atom_for_that_heat_from_its_element_eV": -0.42, "heat_of_solution_at_saturation_eV": 0.27, "change_of_volume_Å3_per_solute_atom": 7.7, "solute_moment_μB": 3.5}, "structure": {"cell": {"a": 12.181, "b": 4.06, "c": 5.2, "beta": 105.09}, "sites": [["Ni", "2a", 0, 0, 0], ["Ni", "4i", 0.2154, 0, 0.3362], ["Sn", "4i", 0.1722, 0, 0.8126], ["Sn", "4i", 0.4274, 0, 0.6864]], "relaxed_in": "r²SCAN", "starting_structure": "a measured one from the Crystallography Open Database"}, "ground_state": {"method": "r²SCAN", "program": "dft", "energy_above_hull_meV_per_atom": 7, "magnetic_order": "none"}, "notes_on_the_results": {"notes": ["Its heat of solution on Ni2 is 0.07 eV, counted from antiferromagnetic δ-Mn (space group Im-3m, lower in r²SCAN than its usual form). That is for the growth of the host that favours the solute most, with a chemical potential, counted from the element at 0 K, of −0.42 eV for Ni, in equilibrium with elemental Sn. It would be 0.30 eV on Ni1, 0.34 eV on Sn1 and 0.48 eV on Sn2, in the growth that favours each. At saturation the heat on Ni2 is 0.27 eV, with chemical potentials, counted from the elements at 0 K, of −0.19 eV for Mn and −0.42 eV for Ni, in equilibrium with elemental Sn and solid Mn₂Ni₃Sn₂ from our own calculations. That heat depends on how stable solid Mn₂Ni₃Sn₂ really is, for which only a predicted structure was used. The higher that is, the less dissolves.", "Relaxing moves the nearest atoms: 7 Sn by 0.03 to 0.13 Å outwards; 3 Ni by 0.06 Å inwards on average. By the cell's stress and the host's bulk modulus, each atom of Mn would swell the crystal by 7.7 Å³, or 44% of a mean atom's volume. For the fixed cell's strain, 0.01 eV has been taken off its energy there. The Mn has a moment of 3.55 μB. A real solute's may fluctuate or be screened, which this calculation can't show, and its size and heat depend on it. The cell has a net moment of 4.11 μB, along the solute's. The host's largest moments, up to 0.20 μB, are on 2 Ni at 2.6 Å from the solute's site."]}, "run_times": {"this_property": ["Choice of a supercell: 3 s on 16 vCPUs (AMD EPYC).", "r²SCAN single point, 11 runs: from 24 s (7 atoms, 1,440 k-points) to 9.7 min (56 atoms, 180 k-points, spin-polarised) on 16 vCPUs (AMD EPYC), summing to 38 min.", "r²SCAN relaxation in a fixed cell, 12 runs (56 atoms, 18 k-points): from 36 s (4 steps) to 3.2 min (spin-polarised, 5 steps) on 16 vCPUs (AMD EPYC), summing to 19 min.", "Together these used 15 vCPU-hours.", "Its runs, timed or not, include those on the perfect crystal, but not any shared ones behind its elements' energies and its competing phases."]}}